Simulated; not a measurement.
{"step": "cyclo[C(CCH3)CHCHCHCH]* → cyclo[C(CCH2)CHCHCHCH]* + H*", "face": "CoSi₂(110)", "about": "Part of a network of reactions for the thermal atomic layer deposition of CoSi2 on itself. The slab was cut from the crystal at rev-vdW-DF2's lattice (a = 5.349 Å), and is 7.6 Å thick, with its lowest 60% of atoms held and Co and Si outermost. In rev-vdW-DF2 its surface energy is 16% above that of the lowest face that was tried, (111), at chemical potentials midway between those of the film's equilibria with its two neighbouring solids. In rev-vdW-DF2's tests of this slab with Cl, CO and an adatom, a finer k-mesh than the energies' moved an energy of adsorption by up to 0.03 eV (1.8%), a wider cell (where the site was the same) by 0.02 eV (1.3%), and more held layers by 0.03 eV (1.8%), where the percentages are of those energies' mean size.", "method": "Plane-wave PAW DFT in our DFT code. rev-vdW-DF2 made the structures and vibrations, from starts that learned potentials proposed, and r²SCAN+rVV10, optB88-vdW and RPBE are single points on those structures. optB88-vdW is close kin to rev-vdW-DF2, so their agreement shows little, and RPBE has no dispersion, so it binds large fragments too weakly. A star marks what is adsorbed. Each fragment is alone in its cell on a clean face, where a film that grows is crowded and rough. Energies are electronic, with no zero-point energy unless they say so. The slab is Co30Si60, with its lowest 54 atoms held, in a cell of 1.21 nm² by 25 Å, with a dipole correction. Its k-mesh is 2×2 shifted for structures and 3×3 shifted for energies, which are extrapolated from a Gaussian smearing of 0.2 eV. Each energy had a search for lower electronic states. rev-vdW-DF2's also tested for a magnet, and the other methods have spin only where it found one. Wavenumbers are with the slab held still, so by the reduced mass the stretch of a bond to one of its atoms is too low, by up to about half where that atom is much the lighter. Reactants and products are each at their lowest found, and apart, from runs that aren't among those timed here. Atoms count as bonded within 1.22 times the sum of their covalent radii plus 0.1 Å, and hollows of different stacking aren't told apart.", "search": "The learned potential PET-MAD began 18 scans and 40 guesses with the bonds half made, and refined the lowest, which it also tried at 24 other places. Another learned potential climbed from 32 copies of the lowest tops. DFT tried 4 of the lowest paths, and a lower one may exist. Moves between sites and conformers are taken to be faster than the step. One calculator jumped between all these structures, which is the likely cause of any warning on its trajectory's energy.", "known_errors": ["Against 15 barriers of small molecules on Ru, Rh, Ir and NiAl, derived from measurements (three are those of functionals that match molecular beams, one of them RPBE), the mean absolute error was 0.41 eV (46% of the mean size) in rev-vdW-DF2, 0.50 (55%) in r²SCAN+rVV10, 0.35 (39%) in optB88-vdW and 0.16 (18%) in RPBE. On average rev-vdW-DF2 put the 7 from the gas 0.56 eV (77%) too low, the 5 splittings on the surface 0.29 eV (31%) too low and the 3 recombinations 0.28 eV (22%) too high. In rev-vdW-DF2, 29 differences between them of over 0.2 eV (0.87 on average) were 58% off, and 86% had the right sign. So rev-vdW-DF2 missed our pass mark (0.2 eV and 25%, with differences under 50% off and 85% right in sign). RPBE met it. Trends between faces are barely tested. No measured case had a halogen, a precursor or a large ligand, or was on Mo or a silicide.", "A random 162 steps were searched again on PET-MAD alone, about three times as hard and from another seed. In rev-vdW-DF2 its top was over 0.1 eV lower (about 14% of a typical barrier) in 24, and that much higher in 11. Only 10 of the lower ones were converged saddles that lead to the products, and those were at most 0.5 eV lower.", "As a test of the program alone, VASP made r²SCAN+rVV10 single points on the same structures for 1099 steps of smaller fragments without spin. Its barriers differed from our DFT code's by a mean 0.004 eV (0.6% of their mean size), and by at most 0.03."], "outcome": "The top is a saddle that was converged on DFT's forces, with a negative curvature along its mode. DFT relaxations from its two sides gave the structures before and after it. Those could stop at 0.05 eV/Å, so either may be a shelf and no true minimum.", "top_above_the_reactants_eV": {"rev-vdW-DF2": 0.85, "r²SCAN+rVV10": 0.79, "optB88-vdW": 0.98, "RPBE": 0.97, "range": "0.19 eV, 21% of their mean size (0.19 eV without RPBE)"}, "reaction_energy_eV": {"rev-vdW-DF2": 0.59, "r²SCAN+rVV10": 0.51, "optB88-vdW": 0.68, "RPBE": 0.72, "range": "0.21 eV, 34% of their mean size (0.17 eV without RPBE)", "signs": "agree"}, "rates": {"about": "By transition-state theory, at kT/h over the highest in free energy of the top and the two sides, with no tunnelling, diffusion or count of equivalent paths. Where two fragments meet, a constant is per site, and is to be multiplied by both coverages. The adsorbate's atoms vibrate harmonically on a rigid slab, with imaginary modes and those under 50 cm⁻¹ raised to that, which understates the entropy of what is loosely bound.", "°C": [200, 300, 400], "forward": {"rev-vdW-DF2_zero_point_change_to_the_top_eV": -0.07, "rev-vdW-DF2_prefactor_over_the_top_at_300_°C_per_s": "2.6e+12", "log10_rate_constant_per_s": {"rev-vdW-DF2": [4.1, 5.5, 6.6], "r²SCAN+rVV10": [4.7, 6.1, 7.0], "optB88-vdW": [2.7, 4.4, 5.6], "RPBE": [2.9, 4.6, 5.7], "range": [2.0, 1.7, 1.4], "range_without_RPBE": [2.0, 1.7, 1.4]}}, "backward": {"rev-vdW-DF2_zero_point_change_to_the_top_eV": -0.01, "rev-vdW-DF2_prefactor_over_the_top_at_300_°C_per_s": "7.7e+12", "log10_rate_constant_per_s": {"rev-vdW-DF2": [10.2, 10.7, 11.1], "r²SCAN+rVV10": [9.9, 10.5, 10.9], "optB88-vdW": [9.8, 10.4, 10.8], "RPBE": [10.4, 10.8, 11.2], "range": [0.6, 0.4, 0.4], "range_without_RPBE": [0.4, 0.3, 0.3]}}}, "in_rev-vdW-DF2": {"apart": {"cyclo[C(CCH3)CHCHCHCH]*": "C to 2 Si; C to 1 Co (×2); C to 1 Si (×2)", "cyclo[C(CCH2)CHCHCHCH]*": "C to 1 Co (×3); C to 1 Co and 1 Si; C to 1 Si (×2)", "H*": "H to 1 Co and 1 Si"}, "along_the_path": {"before": {"eV_against_the_top_on_the_structures_mesh": -0.23, "parting_C1–H4_Å": 1.17, "bonded": "C to 1 Co (×3); H to 1 Co; C to 1 Co and 1 Si; C to 1 Si (×2)"}, "top": {"eV_against_the_top_on_the_structures_mesh": 0.0, "parting_C1–H4_Å": 1.59, "bonded": "C to 1 Co (×3); H to 1 Co; C to 1 Co and 1 Si; C to 1 Si (×2)"}, "after": {"eV_against_the_top_on_the_structures_mesh": -0.19, "parting_C1–H4_Å": 2.28, "bonded": "C to 1 Co (×3); H to 1 Co and 1 Si; C to 1 Co and 1 Si; C to 1 Si (×2)"}}, "at_the_top": {"bonds_to_the_slab_Å": {"C1–Co(s)": [2.09], "H4–Co(s)": [1.54], "C5–Si(s)": [1.88], "C5–Co(s)": [2.1], "C7–Co(s)": [2.34], "C9–Co(s)": [2.1], "C11–Si(s)": [1.94], "C13–Si(s)": [2.01]}, "own_bonds_Å": {"C1–C5": 1.45, "C5–C6": 1.44, "C6–C7": 1.42, "C7–C9": 1.44, "C9–C11": 1.51, "C6–C13": 1.48, "C11–C13": 1.52}, "bader_charge_e": -2.0, "bader_charges_e": {"C1": -0.1, "C5": -0.75, "C6": -0.01, "C7": -0.14, "C9": -0.14, "C11": -0.55, "C13": -0.51}, "work_function_eV": {"clean": 5.09, "with_it": 4.22}, "d_band_centre_of_the_bonded_atoms_when_clean_eV": -1.17, "largest_move_of_a_slab_atom_Å": 0.43, "wavenumbers_cm-1": "811i 168 173 224 246 289 350 388 396 466 477 543 591 644 698 722 779 834 842 883 893 911 954 963 1021 1027 1072 1133 1139 1186 1235 1268 1297 1382 1425 1832 2930 2977 3031 3049 3054 3083", "structure_Å": "C1 0.00 0.00 2.15; H2 0.90 -0.56 2.41; H3 -0.31 0.69 2.95; H4 0.67 1.19 1.34; C5 -1.06 -0.71 1.47; C6 -2.42 -0.29 1.70; C7 -3.56 -1.13 1.85; H8 -3.47 -2.14 2.24; C9 -4.75 -0.33 1.96; H10 -5.59 -0.62 2.60; C11 -4.35 1.11 1.77; H12 -4.84 1.86 2.40; C13 -2.82 1.14 1.73; H14 -2.36 1.73 2.54; Co(s) -0.01 0.52 0.13; Si(s) -0.64 -1.84 0.03; Co(s) -5.11 -1.23 0.09; Si(s) -4.89 1.15 -0.09; Si(s) -2.03 1.91 0.04"}}, "doubts": ["Some of these results are doubtful; see the notes after them."], "notes_on_the_results": {"doubts": ["cyclo[C(CCH3)CHCHCHCH]* moves distant atoms of the slab by up to 0.45 Å, so its energy may include a change of the face itself."]}, "run_times": ["a search for a fragment's poses with the learned potential PET-MAD (104 atoms): 938 s on 16 vCPUs (AMD EPYC).", "a search for a step's saddles with the learned potential PET-MAD (104 atoms): 1,803 s on 16 vCPUs (Intel Xeon).", "rev-vdW-DF2 search for a saddle and its ends in our DFT code, with the learned potential PET-MAD choosing the steps, 2 runs (104 atoms): 638 to 757 s each on 16 vCPUs (AMD EPYC, Intel Xeon).", "rev-vdW-DF2 relaxation of a slab in our DFT code (90 atoms): 25 s on 16 vCPUs (AMD EPYC).", "rev-vdW-DF2 single point on a slab in our DFT code, with a search for lower electronic states, 3 runs (90 to 104 atoms): 59 to 737 s each on 16 vCPUs (AMD EPYC, Intel Xeon).", "r²SCAN+rVV10 single point on a slab in our DFT code, with a search for lower electronic states, 2 runs (90 to 104 atoms): 116 to 132 s each on 16 vCPUs (AMD EPYC).", "optB88-vdW single point on a slab in our DFT code, with a search for lower electronic states, 2 runs (90 to 104 atoms): 44 to 154 s each on 16 vCPUs (AMD EPYC, Intel Xeon).", "RPBE single point on a slab in our DFT code, with a search for lower electronic states, 2 runs (90 to 104 atoms): 38 to 58 s each on 16 vCPUs (AMD EPYC).", "searches for saddles and their ends with a learned potential, and not DFT (104 atoms): 16 s on one shared H100.", "rev-vdW-DF2 force constants of an adsorbate by finite differences in our DFT code, 3 runs (104 atoms): 695 to 1,644 s each on 16 vCPUs (Intel Xeon)."]}